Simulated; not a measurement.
{"formula": "Y2Ni2In3", "space_group": "C2/m", "property": "optical response and colour of a metal", "method": {"name": "r²SCAN", "program": "dft", "known_error": "In our tests on 21 metals, its reflectance near 633 nm missed the measured one by 4 percentage points in the median, but by 19 to 28 in copper, TiN and AuAl₂, and in an earlier test by 38 in VN."}, "notes": ["The spectrum is that of independent particles, without local fields or spin–orbit coupling. The free electrons' damping isn't calculated, but taken as 0.1 eV. The transitions between bands are smeared by 0.1 eV, and their lifetimes, which would smooth peaks and dips, are left out.", "A reflectance is a flat surface's at normal incidence, and the colour is that of its mirror reflection in daylight. They and ε are means over polarisations. The film is free-standing and has that mean ε, and the sunlight is AM1.5G. The sphere is far smaller than the wavelength, and a value for a range is a mean over photon energy.", "The lowest plasmon is taken as the first energy at which ε₁ rises through zero with an ε₂ under 2, or under 5 if that zero is sharp. The strongest peak of energy loss can lie far higher. Over 8 eV ε₁ often grazes zero, so the plasmon can be many eV wide, and another zero could have counted. Its energy hasn't been tested against measurement."], "values": {"unscreened_plasma_energy_of_free_electrons_eV": 3.78, "least_unscreened_plasma_energy_over_polarisations_eV": 3.55, "polarisation_of_plasmon_and_onset": "none, as they are those of the mean ε", "lowest_plasmon_eV": 12.89, "interband_onset_eV": null, "reflectance_percent": {"450 nm": 48, "550 nm": 54, "633 nm": 54, "650 nm": 53}, "permittivity_at_633_nm": {"ε1": -1.4, "ε2": 19}, "interband_ε2": {"0.5 eV": 64, "0.75 eV": 47, "1 eV": 33, "1.25 eV": 25, "1.5 eV": 19, "2 eV": 19, "3 eV": 12, "5 eV": 7.8}, "plasmonic_quality_−ε1/ε2_at_633_nm": 0.07, "colour_CIELAB": {"L*": 78, "a*": 0, "b*": 5, "C*": 5}, "sunlight_absorbed_by_an_opaque_piece_percent": 42, "daylight_through_a_10_nm_film_percent": 27, "width_of_hyperbolic_range_eV": 0.0, "absorption_of_a_small_sphere_in_water_um2_per_um3": {"400 to 700 nm": 18, "700 to 1350 nm": 6.3}, "mean_interband_ε2_from_800_to_2500_nm": 35}, "structure": {"cell": {"a": 10.252, "b": 4.245, "c": 7.266, "beta": 114.4}, "sites": [["Y", "4i", 0.3536, 0, 0.2065], ["Ni", "4i", 0.3579, 0, 0.7976], ["In", "2a", 0, 0, 0], ["In", "4i", 0.1319, 0, 0.448]], "relaxed_in": "r²SCAN", "starting_structure": "a calculated one from the Alexandria database"}, "ground_state": {"method": "r²SCAN", "program": "dft", "energy_above_hull_meV_per_atom": 64, "magnetic_order": "none"}, "notes_on_the_results": {"notes": ["The free electrons' plasma energy is 3.78 eV (3.9 along b, 3.8 at 4° from a and 3.6 nearly perpendicular to the ab plane). With the transitions between bands, the lowest plasmon lies at 12.89 eV, where the mean ε₁ rises through zero and ε₂, with the free electrons' part, is 0.47.", "The mean ε₂ of the transitions between bands is already over 1 at 0.3 eV, the lowest energy that is looked at, so no onset is given. A clear window, in which it stays under 1 just above the plasmon, is looked for only where the plasmon lies under 5 eV.", "At 633 nm, by axis, ε is −3.8 + 26i at 51° from a, −1.9 + 18i along b and 1.6 + 14i at 26° from c. Depending on the polarisation, the reflectance runs from 46 to 61%, a contrast of 14 points by the unrounded values.", "The absorption of a small sphere of it in water has no strong, clear peak between 0.5 and 5 eV, but rises to 65 μm² per μm³ by 5 eV. The sphere's plasmon needs ε₁ near −3.5 and a small ε₂.", "From 2.23 eV to 4.38 eV, ε₁ is negative for one polarisation and positive for another, and that is the widest of several such stretches. But to count as hyperbolic it has to be larger in size than ε₂ in both, and no such range is 0.05 eV wide. Within that stretch it comes nearest at 3.61 eV, where ε is −2.3 + 8.7i perpendicular to the bc plane and 2.5 + 9.5i along b."]}, "run_times": {"this_property": ["r²SCAN single point with independent-particle optics (7 atoms, 400 k-points, 200-point k-mesh for the optics, 112 bands, k·p interpolation between the k-points): 68 s on 4 vCPUs (AMD EPYC)."]}}